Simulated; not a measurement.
{"formula": "Co2GaGe2", "space_group": "P-3m1", "property": "relaxed structure and formation energy", "method": {"name": "r²SCAN", "program": "dft", "known_error": "On alloys and other crystals with few anions or none in our tests, it missed measured formation enthalpies by 0.05 eV per atom and volumes by 1.5% on average. Its competing phases and elements may have used one too. Put on one zero, their energies agreed within 0.13 meV per atom in nine of ten, but about one magnetic run in fifty ended in another state."}, "notes": ["A learned potential took the relaxation's first steps, and DFT finished it. No distortion of lower symmetry was looked for, except any that an order of spins or orbitals brings, so the crystal may be unstable against one.", "The hull is built from a list of measured and predicted phases of these elements, in the same method. Most of those were relaxed by a learned potential and then loosely by DFT, which in a few left the potential's cell as it was.", "In our tests the cohesive energies of 22 transition metals missed by 0.4 eV per atom on average, and a compound carries its elements' errors in proportion.", "The states at the Fermi level are averaged over about 0.1 eV.", "The formation energy is relative to ferromagnetic fcc Co (lower in r²SCAN than its usual form), α-Ga and diamond Ge.", "Our list of phases has no other structure of this formula, so none was compared.", "r²SCAN puts the magnetic metals Cr, Fe and Co too low in energy beside many of their compounds, so one that has been made can seem unstable, most of all where that element is among its competing phases. In our tests, the formation energies of CoSb, Co₂P, Zr₂Co, HfCo₂, FeGe, FeSi and Cr₃Si lay about 0.1 to 0.2 eV per atom above measured ones, but those of Pt's alloys with Cr or Fe (CrPt₃, FePt, FePt₃ and Fe₃Pt) lay about as far below."], "values": {"formation_energy_eV_per_atom": -0.074, "energy_above_hull_meV_per_atom": 50, "cohesive_energy_eV_per_atom": 4.08, "band_gap_eV": 0.0, "states_at_fermi_level_per_eV_per_atom": 0.3, "unenhanced_sommerfeld_coefficient_mJ_per_K2_per_mol_of_atoms": 0.7, "density_g_per_cm3": 8.23, "volume_Å3_per_atom": 13.43, "magnetic_order": "none", "dimensions_of_bonding": 3, "is_polar": false, "nearest_neighbours_Å": {"Co–Ge": 2.36, "Co–Ga": 2.45}, "neighbours": {"Co": "5 Ge (2 at 2.36 and 3 at 2.52 Å), 3 Ga at 2.45 Å and 3 Co at 2.75 Å", "Ga": "6 Co at 2.45 Å and 6 Ge at 2.86 Å", "Ge": "5 Co (2 at 2.36 and 3 at 2.52 Å), 3 Ge at 2.74 Å and 3 Ga at 2.86 Å"}, "lowest_mixture_of_other_formulas": [{"formula": "CoGe", "space_group": "Pnma", "share_of_atoms": 0.6, "formation_energy_eV_per_atom": -0.104, "structure_is_by_analogy": true}, {"formula": "CoGa2", "space_group": "P4/mmm", "share_of_atoms": 0.3, "formation_energy_eV_per_atom": -0.204, "structure_is_by_analogy": true}, {"formula": "Ge", "share_of_atoms": 0.1}], "energy_above_that_mixture_meV_per_atom": 50}, "structure": {"cell": {"a": 4.053, "c": 4.718}, "sites": [["Co", "2d", "1/3", "2/3", 0.1523], ["Ga", "1a", 0, 0, 0], ["Ge", "2d", "1/3", "2/3", 0.6518]], "relaxed_in": "r²SCAN", "before_relaxation": {"source": "a calculated one from the Alexandria database", "space_group": "P-3m1", "cell": {"a": 4.116, "c": 4.76}, "sites": [["Co", "2d", "1/3", "2/3", 0.151], ["Ga", "1a", 0, 0, 0], ["Ge", "2d", "1/3", "2/3", 0.6512]]}}, "notes_on_the_results": {"notes": ["The relaxed crystal is itself among the listed phases, one from Alexandria.", "No lower state came from starting with parallel or opposed spins."]}, "run_times": {"relaxation_and_ground_state": ["The learned potential PET-OMat, first guess at the structure, which DFT may not use (5 atoms): 7 s on 4 vCPUs (AMD EPYC).", "r²SCAN single point, 9 runs: from 4 s (5 atoms, 486 k-points, light settings) to 9 s (5 atoms, 486 k-points, spin-polarised, light settings) on 4 vCPUs (AMD EPYC), summing to 56 s.", "r²SCAN single point, 2 runs (10 atoms, 432 k-points, spin-polarised, light settings): 7 to 9 s each on 16 vCPUs (AMD EPYC).", "r²SCAN relaxation (5 atoms, 648 k-points, 7 steps): 9 s on 4 vCPUs (AMD EPYC).", "r²SCAN relaxation (5 atoms, 1,617 k-points, 4 steps): 8 s on 16 vCPUs (AMD EPYC).", "r²SCAN single point with band energies (5 atoms, 900 k-points, bands at 376 k-points): 13 s on 4 vCPUs (Intel Xeon).", "Together these used 12 vCPU-minutes."]}}